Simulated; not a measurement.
{"material": "amorphous SiO₂/largely crystalline HfO₂ with an oxide layer of 50% La and 50% Nb", "family": "dipole layers between amorphous silica and largely crystalline hafnia", "design": {"dopant": "La", "codopant": "Nb", "share": 50}, "added_cations_1e14_per_cm2": {"La": 3.63, "Nb": 3.63}, "method": "Learned potentials made this structure. NEP89 quenched the two films, and PET-MAD relaxed them, and then, with every mass set to 25 u, melted the middle of the stack at 5000 K, held it at 3200 K for 4.5 ps, cooled it to 1400 K in 9 ps and then to 100 K, and relaxed it. r²SCAN at 500 eV (PAW, Γ point, dipole correction) then relaxed it for up to 12 steps, towards 0.12 eV/Å. Atoms tagged 0 stayed where the potentials put them, and those tagged 2 moved as one body. The undoped stacks' and crystalline oxides' values were calculated beforehand in the DFT code, with the same PAW files. A threshold shift is the vacuum step of a blank, which is the same stack with a layer of HfO₂, less this stack's.", "check_against_measurements": "This method missed its check: for six elements, differences between mean shifts were 0.32 V off, where 0.25 was allowed and predicting no change gives 0.44. That supports a large change's direction, and not its size. The other quantities are unchecked. No measured shift was compared for Nb.", "limits": "There is no silicon channel, gate metal or fixed charge, and the layer was put at the interface by hand. The potentials have no explicit long-range electrostatics. PET-MAD's energies favour large dipoles more than r²SCAN's do, so it probably exaggerates differences between layers. The slab's free faces can set its gap. The melt's height is fixed by an assumed volume for each oxide, which the added thickness mostly repeats.", "note": "This is one small glass. Its step scatters from glass to glass by 0.6 to 1.2 V, depending on the layer, so only the mean of many is a prediction. A state's shares are as the DFT code divides it among the atoms, and another division would give other shares.", "zero_of_the_shifts": "The blank only adds HfO₂ to HfO₂, which should shift nothing, yet its vacuum step lies 0.26 ± 0.05 V from that of the stack with no layer, for an unknown cause. So the zero of these shifts is unsure by about that much, and those from the blank were mostly more negative than the measured ones.", "threshold_shift_of_all_cells_V": {"mean": -0.347, "standard_error": 0.067, "cells": 127, "mean_from_the_stack_with_no_layer": -0.077}, "r2SCAN": {"vacuum_step_hafnia_less_silica_eV": 0.531, "slab_gap_eV": 3.646, "highest_filled_state_shares": {"O": 0.95, "Si": 0.0, "Hf": 0.05, "Nb": 0.0, "La": 0.0}, "lowest_empty_state_shares": {"O": 0.62, "Si": 0.2, "Hf": 0.01, "Nb": 0.12, "La": 0.06}, "threshold_shift_V": -1.327, "largest_force_left_eV_per_angstrom": 0.069, "dopants": {"La": {"effective_coordination_number": 5.4, "oxygen_bond_angstrom": 2.406, "share_of_its_oxygens_on_Si": 0.05, "share_of_its_oxygens_on_Hf": 0.67}, "Nb": {"effective_coordination_number": 4.36, "oxygen_bond_angstrom": 1.907, "share_of_its_oxygens_on_Si": 0.12, "share_of_its_oxygens_on_Hf": 0.41}}, "Si_O_Si_bridges": 47, "oxygens_on_one_Si": 2, "O_O_bonds": 0}, "structure_from_the_learned_potentials": {"cell_angstrom": [10.5, 10.5, 30.0], "elements": "O Si O O Si O O O Si O O O Si Si O O Si O O Si Si Si O O O O O O O Si Si O O Si O Si Si O Si O O O O O O O Si O O Si O Si O Si O Si O O O Si O O O Si O O Si Si O O O O O O Hf O O Hf O Hf O Hf O O Hf O O O O O O Hf O O Hf Hf O O Hf O Hf O O O O O O Hf Hf Hf O Hf O Hf Hf O Hf O O O O Hf O O O Hf Hf O O Hf O O O Hf O O Hf O O O Hf O O O O O O Nb Nb O Nb O O Nb La O La O O O O O O La O O La O", "tags": "111010011110011110000000011011011100110100001000111110100110100100001011222122221211212122112121111122112111112221121122112212211222121112221221111111111111111111111111", "positions_angstrom": [[0.321, 8.547, 12.564], [9.709, 9.651, 12.164], [5.978, 6.178, 9.324], [5.727, 4.44, 7.52], [4.99, 8.86, 11.429], [9.86, 3.636, 6.12], [4.069, 10.345, 7.859], [7.806, 7.738, 10.757], [0.744, 1.685, 12.054], [6.836, 3.883, 9.916], [5.848, 8.032, 12.5], [3.89, 1.062, 5.516], [5.192, 7.603, 6.304], [6.089, 1.113, 10.94], [0.875, 4.732, 10.184], [3.224, 5.766, 9.353], [1.616, 6.034, 9.504], [2.062, 2.992, 5.869], [9.553, 6.292, 6.278], [6.739, 4.906, 8.677], [4.602, 10.347, 6.313], [10.162, 10.208, 6.746], [0.714, 2.523, 8.056], [4.682, 3.587, 5.432], [3.867, 2.398, 7.775], [8.273, 9.295, 12.818], [2.263, 1.324, 12.523], [0.279, 1.008, 5.949], [8.897, 2.277, 9.325], [8.532, 8.666, 9.604], [3.622, 2.554, 6.155], [1.493, 7.199, 10.657], [4.855, 1.578, 11.966], [7.486, 7.936, 12.363], [6.201, 0.14, 6.481], [4.479, 6.776, 9.148], [1.128, 7.174, 12.273], [0.637, 1.529, 10.455], [4.22, 1.172, 8.801], [3.235, 0.922, 10.066], [7.399, 4.626, 5.544], [4.439, 8.884, 5.606], [8.222, 4.952, 7.991], [5.248, 6.187, 5.51], [5.68, 1.49, 9.422], [1.017, 6.368, 7.986], [5.783, 4.693, 5.927], [9.318, 7.638, 8.614], [0.156, 5.861, 12.444], [0.045, 4.508, 11.587], [3.735, 9.686, 12.056], [3.459, 0.726, 11.658], [10.203, 0.617, 12.671], [8.778, 4.847, 6.444], [6.075, 10.008, 10.972], [7.301, 9.563, 6.984], [8.658, 9.953, 6.205], [0.564, 3.232, 12.461], [2.336, 7.017, 13.34], [10.303, 7.266, 7.37], [7.397, 1.912, 11.433], [10.142, 0.188, 8.3], [4.367, 7.405, 7.674], [8.095, 3.058, 10.477], [7.586, 9.566, 8.586], [0.325, 8.695, 6.716], [10.347, 1.604, 9.067], [0.586, 2.57, 6.441], [9.01, 4.11, 11.264], [6.732, 8.081, 6.581], [9.47, 9.634, 10.541], [4.407, 7.976, 10.235], [8.725, 9.396, 22.554], [5.226, 6.674, 22.753], [1.726, 8.148, 24.139], [3.522, 7.932, 20.439], [3.467, 1.752, 24.562], [10.472, 0.311, 23.032], [5.219, 4.144, 22.556], [10.472, 5.56, 23.039], [4.997, 5.951, 14.453], [5.228, 8.147, 24.143], [7.106, 3.163, 17.561], [2.894, 4.336, 14.444], [6.973, 0.31, 23.04], [3.475, 0.011, 20.966], [6.971, 1.749, 24.568], [3.452, 2.826, 20.688], [10.476, 9.443, 24.506], [1.723, 6.673, 22.751], [8.444, 1.846, 15.368], [8.625, 4.167, 20.462], [1.722, 1.424, 22.747], [6.999, 0.098, 20.718], [8.72, 2.896, 24.144], [1.777, 8.966, 20.318], [1.921, 7.853, 18.503], [3.648, 4.989, 16.822], [7.177, 1.48, 19.22], [5.282, 7.767, 18.466], [1.72, 2.895, 24.14], [6.979, 9.443, 24.516], [8.638, 5.387, 18.917], [1.404, 2.644, 19.243], [3.475, 7.004, 24.562], [4.785, 10.347, 18.847], [3.533, 5.321, 20.918], [5.203, 3.944, 20.513], [0.091, 1.132, 19.174], [3.487, 6.606, 18.263], [10.472, 1.749, 24.564], [3.473, 5.56, 23.038], [8.724, 6.674, 22.752], [3.38, 1.335, 19.32], [1.879, 4.241, 20.443], [8.722, 1.426, 22.75], [4.956, 3.47, 17.286], [10.438, 8.046, 20.253], [3.478, 9.446, 24.514], [10.477, 7.001, 24.567], [3.343, 2.221, 17.398], [8.679, 9.082, 20.297], [5.231, 9.394, 22.558], [5.223, 1.422, 22.754], [6.963, 2.89, 20.711], [8.726, 8.147, 24.14], [6.972, 5.559, 23.041], [10.499, 4.95, 20.915], [6.908, 5.396, 20.858], [3.472, 0.31, 23.037], [6.963, 4.192, 24.517], [1.729, 9.395, 22.553], [9.677, 4.256, 16.407], [5.22, 2.898, 24.142], [6.892, 8.005, 20.564], [10.418, 0.071, 20.902], [5.121, 9.088, 20.408], [8.714, 4.146, 22.559], [6.977, 7.0, 24.568], [1.72, 4.144, 22.557], [6.955, 6.563, 19.015], [10.465, 4.192, 24.513], [3.468, 4.195, 24.514], [5.254, 2.362, 19.045], [6.954, 0.406, 17.268], [6.47, 8.28, 15.399], [3.614, 7.487, 16.354], [8.036, 3.596, 15.963], [6.707, 6.526, 14.989], [7.256, 4.433, 14.448], [2.878, 6.137, 15.054], [7.117, 5.867, 16.685], [9.303, 9.344, 15.94], [8.815, 0.364, 16.625], [5.118, 9.457, 16.764], [9.048, 2.467, 19.464], [1.472, 3.601, 16.766], [1.836, 5.226, 18.668], [10.448, 1.317, 17.135], [8.365, 7.951, 18.557], [7.859, 6.769, 13.393], [1.303, 6.003, 15.968], [1.806, 0.0, 18.972], [5.036, 3.719, 13.652], [5.242, 5.083, 18.8], [8.871, 0.012, 18.758], [10.36, 6.82, 18.042], [5.373, 2.771, 15.493]]}, "structure_after_r2SCAN": {"cell_angstrom": [10.5, 10.5, 30.0], "elements": "O Si O O Si O O O Si O O O Si Si O O Si O O Si Si Si O O O O O O O Si Si O O Si O Si Si O Si O O O O O O O Si O O Si O Si O Si O Si O O O Si O O O Si O O Si Si O O O O O O Hf O O Hf O Hf O Hf O O Hf O O O O O O Hf O O Hf Hf O O Hf O Hf O O O O O O Hf Hf Hf O Hf O Hf Hf O Hf O O O O Hf O O O Hf Hf O O Hf O O O Hf O O Hf O O O Hf O O O O O O Nb Nb O Nb O O Nb La O La O O O O O O La O O La O", "tags": "111010011110011110000000011011011100110100001000111110100110100100001011222122221211212122112121111122112111112221121122112212211222121112221221111111111111111111111111", "positions_angstrom": [[0.309, 8.545, 12.534], [9.682, 9.636, 12.165], [5.975, 6.173, 9.323], [5.727, 4.44, 7.52], [4.977, 8.84, 11.416], [9.86, 3.636, 6.12], [4.069, 10.345, 7.859], [7.797, 7.723, 10.716], [0.721, 1.67, 12.048], [6.821, 3.863, 9.896], [5.84, 7.991, 12.451], [3.89, 1.062, 5.516], [5.192, 7.603, 6.304], [6.089, 1.077, 10.92], [0.89, 4.709, 10.172], [3.228, 5.757, 9.348], [1.614, 6.022, 9.501], [2.062, 2.992, 5.869], [9.553, 6.292, 6.278], [6.739, 4.906, 8.677], [4.602, 10.347, 6.313], [10.162, 10.208, 6.746], [0.714, 2.523, 8.056], [4.682, 3.587, 5.432], [3.867, 2.398, 7.775], [8.236, 9.267, 12.779], [2.243, 1.298, 12.498], [0.279, 1.008, 5.949], [8.887, 2.268, 9.29], [8.533, 8.667, 9.605], [3.622, 2.554, 6.155], [1.452, 7.205, 10.612], [4.845, 1.538, 11.925], [7.481, 7.89, 12.331], [6.201, 0.14, 6.481], [4.479, 6.776, 9.148], [1.099, 7.165, 12.235], [0.631, 1.519, 10.447], [4.22, 1.172, 8.801], [3.22, 0.918, 10.047], [7.399, 4.626, 5.544], [4.439, 8.884, 5.606], [8.222, 4.952, 7.991], [5.248, 6.187, 5.51], [5.682, 1.48, 9.404], [1.017, 6.368, 7.986], [5.783, 4.693, 5.927], [9.318, 7.638, 8.614], [0.104, 5.868, 12.387], [0.029, 4.501, 11.565], [3.726, 9.67, 12.053], [3.439, 0.7, 11.639], [10.181, 0.605, 12.661], [8.778, 4.847, 6.444], [6.059, 9.979, 10.933], [7.301, 9.563, 6.984], [8.658, 9.953, 6.205], [0.529, 3.216, 12.438], [2.331, 6.972, 13.239], [10.303, 7.266, 7.37], [7.398, 1.879, 11.395], [10.142, 0.188, 8.3], [4.367, 7.405, 7.674], [8.085, 3.038, 10.453], [7.586, 9.566, 8.586], [0.325, 8.695, 6.716], [10.347, 1.604, 9.067], [0.586, 2.57, 6.441], [9.002, 4.098, 11.211], [6.732, 8.081, 6.581], [9.456, 9.645, 10.534], [4.381, 7.978, 10.216], [8.515, 9.025, 22.278], [5.016, 6.302, 22.477], [1.516, 7.776, 23.863], [3.303, 7.594, 20.098], [3.257, 1.38, 24.286], [10.262, -0.06, 22.756], [5.009, 3.772, 22.28], [10.262, 5.188, 22.764], [4.912, 5.876, 14.258], [5.018, 7.775, 23.867], [6.94, 2.907, 17.366], [2.845, 4.177, 14.131], [6.763, -0.062, 22.764], [3.26, -0.34, 20.674], [6.761, 1.378, 24.292], [3.246, 2.488, 20.42], [10.266, 9.071, 24.23], [1.513, 6.301, 22.475], [8.232, 1.641, 15.108], [8.424, 3.824, 20.197], [1.512, 1.052, 22.471], [6.79, -0.251, 20.426], [8.51, 2.524, 23.868], [1.54, 8.671, 20.046], [1.658, 7.551, 18.248], [3.464, 4.728, 16.575], [6.983, 1.163, 18.946], [5.106, 7.473, 18.271], [1.51, 2.524, 23.864], [6.769, 9.071, 24.24], [8.44, 5.082, 18.691], [1.21, 2.32, 18.954], [3.265, 6.632, 24.286], [4.618, 10.053, 18.59], [3.319, 4.991, 20.617], [5.008, 3.604, 20.247], [-0.109, 0.805, 18.87], [3.256, 6.353, 18.154], [10.262, 1.377, 24.288], [3.263, 5.188, 22.762], [8.514, 6.302, 22.476], [3.182, 1.02, 19.046], [1.668, 3.899, 20.179], [8.512, 1.055, 22.474], [4.782, 3.215, 17.051], [10.217, 7.717, 19.992], [3.268, 9.074, 24.238], [10.267, 6.629, 24.291], [3.185, 1.935, 17.096], [8.473, 8.757, 20.023], [5.021, 9.022, 22.282], [5.013, 1.051, 22.478], [6.762, 2.544, 20.441], [8.516, 7.775, 23.864], [6.762, 5.187, 22.765], [10.294, 4.593, 20.642], [6.692, 5.041, 20.602], [3.262, -0.062, 22.761], [6.753, 3.82, 24.241], [1.519, 9.023, 22.277], [9.472, 3.978, 16.203], [5.01, 2.526, 23.866], [6.708, 7.662, 20.347], [10.244, -0.278, 20.605], [4.937, 8.752, 20.132], [8.504, 3.774, 22.283], [6.767, 6.628, 24.292], [1.51, 3.773, 22.281], [6.752, 6.24, 18.798], [10.255, 3.82, 24.237], [3.258, 3.823, 24.238], [5.052, 2.049, 18.776], [6.752, 0.164, 16.977], [6.417, 8.078, 15.267], [3.424, 7.234, 16.221], [7.817, 3.369, 15.741], [6.642, 6.331, 14.82], [7.188, 4.319, 14.18], [2.75, 5.914, 14.917], [6.956, 5.574, 16.489], [9.126, 9.143, 15.589], [8.617, 0.121, 16.335], [4.892, 9.176, 16.522], [8.868, 2.128, 19.225], [1.288, 3.309, 16.553], [1.63, 4.915, 18.41], [10.264, 1.056, 16.845], [8.145, 7.648, 18.296], [7.868, 6.676, 13.275], [1.115, 5.746, 15.689], [1.614, -0.315, 18.668], [4.982, 3.685, 13.41], [5.06, 4.776, 18.55], [8.674, -0.299, 18.45], [10.126, 6.496, 17.778], [5.376, 2.69, 15.253]]}, "run_times": ["melt and quench of 2 cells with the learned potential PET-MAD, 64 runs (168 atoms): 2,417 to 5,120 s each on 4 vCPUs (AMD EPYC, Intel Xeon).", "r²SCAN relaxation, 127 runs (168 atoms): 125 to 1,059 s each on 16 vCPUs (AMD EPYC, Intel Xeon).", "HSE06 single point, 4 runs (168 atoms): 414 to 1,059 s each on 16 vCPUs (AMD EPYC, Intel Xeon)."]}